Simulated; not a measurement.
{"formula": "Ba3Pd4As4", "space_group": "C2/m", "property": "plasma frequency and Fermi velocity", "method": {"name": "r²SCAN", "program": "The DFT code and BoltzTraP2 26.3.1", "known_error": "In our tests on 28 metals, its plasma frequencies missed the measured ones by 13% in the median and were mostly too high, most of all in the magnets Fe and FeSn, at 1.7 and 2.6 times the measured."}, "notes": ["BoltzTraP2 interpolated the bands from 614 irreducible k-points. The sums over the Fermi surface are at 300 K, without spin–orbit coupling. The plasma frequency is Drude's, unscreened. All electrons are taken to have one mean free path λ, which isn't calculated. Correlations that make electrons heavier are left out."], "structure": {"cell": {"a": 25.554, "b": 4.463, "c": 4.639, "beta": 100.32}, "sites": [["Ba", "2a", 0, 0, 0], ["Ba", "4i", 0.3514, 0, 0.8533], ["Pd", "4i", 0.1, 0, 0.5946], ["Pd", "4i", 0.249, 0, 0.218], ["As", "4i", 0.2007, 0, 0.6842], ["As", "4i", 0.4485, 0, 0.4483]], "relaxed_in": "r²SCAN", "starting_structure": "a calculated one from the Alexandria database"}, "values": {"plasma_frequency_eV": 2.92, "rms_fermi_velocity_1e5_m_per_s": 4.0, "resistivity_times_mean_free_path_1e-16_ohm_m2": 24.4, "lowest_plasma_frequency_eV": 2.12, "highest_plasma_frequency_eV": 3.56, "resistivity_times_mean_free_path_along_best_axis_1e-16_ohm_m2": 17.7, "resistivity_times_mean_free_path_along_worst_axis_1e-16_ohm_m2": 42.7}, "ground_state": {"method": "r²SCAN", "program": "dft", "energy_above_hull_meV_per_atom": 14, "magnetic_order": "none"}, "notes_on_the_results": {"notes": ["The plasma frequency is 3.56 eV along b, 2.88 at 2° from c and 2.12 at 2° from the normal to the bc plane, with a root mean square of 2.92. On their own k-mesh, these sums have 0.48 states per eV and atom at the Fermi level.", "The resistivity times λ is 17.7 × 10⁻¹⁶ Ω m² along b, 23.3 along c and 42.7 normal to the bc plane, with a harmonic mean of 24.4.", "The remaining notes are on the crystal's structure and ground state.", "Another structure of this formula, one built by analogy with a form of Sr₃Pd₄As₄, in space group Pmmm, lies 14 meV per atom below the crystal."]}, "run_times": {"this_property": ["r²SCAN single point with band energies, 5 runs (11 atoms, 200 k-points): from 15 s (bands at 85 k-points) to 27 s (bands at 222 k-points) on 16 vCPUs, summing to 1.8 min.", "BoltzTraP2, band interpolation and Boltzmann transport, 3 runs (11 atoms, 5 bands): from 3 s (85 irreducible k-points) to 3 s (614 irreducible k-points) on 4 vCPUs (AMD EPYC), summing to 9 s.", "Together these used 30 vCPU-minutes."]}}